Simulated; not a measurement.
{"step": "COH* → CO* + H*", "face": "tetragonal MoSi₂(112)", "about": "Part of a network of reactions for the thermal atomic layer deposition of MoSi2 on itself. The slab was cut from the crystal at rev-vdW-DF2's lattice (a = 3.215, c = 7.867 Å), and is 8.3 Å thick, with its lowest 57% of atoms held and Si outermost. In rev-vdW-DF2 it had the lowest surface energy of 19 endings of 9 low-index faces that aren't polar, each in its smallest cell, at chemical potentials midway between those of the film's equilibria with its two neighbouring solids. In rev-vdW-DF2's tests of this slab with Cl, CO and an adatom, a finer k-mesh than the energies' moved an energy of adsorption by up to 0.02 eV (1.8%), a wider cell (where the site was the same) by 0.03 eV (2.3%), and more held layers by 0.09 eV (7.4%), where the percentages are of those energies' mean size. Its outer atoms shift off their symmetric places, in patterns that lie within 0.02 eV a cell of one another. The film is taken to be this form of the crystal, though it may grow in another, or be amorphous.", "method": "Plane-wave PAW DFT in our DFT code. rev-vdW-DF2 made the structures and vibrations, from starts that learned potentials proposed, and r²SCAN+rVV10, optB88-vdW and RPBE are single points on those structures. optB88-vdW is close kin to rev-vdW-DF2, so their agreement shows little, and RPBE has no dispersion, so it binds large fragments too weakly. A star marks what is adsorbed. Each fragment is alone in its cell on a clean face, where a film that grows is crowded and rough. Energies are electronic, with no zero-point energy unless they say so. The slab is Mo24Si60, with its lowest 48 atoms held, in a cell of 1.24 nm² by 25 Å, with a dipole correction. Its k-mesh is 2×2 shifted for structures and 3×3 for energies, which are extrapolated from a Gaussian smearing of 0.2 eV. Each energy had a search for lower electronic states. rev-vdW-DF2's also tested for a magnet, and the other methods have spin only where it found one. Wavenumbers are with the slab held still, so by the reduced mass the stretch of a bond to one of its atoms is too low, by up to about half where that atom is much the lighter. Reactants and products are each at their lowest found, and apart, from runs that aren't among those timed here. Atoms count as bonded within 1.22 times the sum of their covalent radii plus 0.1 Å, and hollows of different stacking aren't told apart.", "search": "The learned potential PET-MAD began 18 scans and 40 guesses with the bonds half made, and refined the lowest, which it also tried at 24 other places. Another learned potential climbed from 32 copies of the lowest tops. DFT tried 3 of the lowest paths, and a lower one may exist. Moves between sites and conformers are taken to be faster than the step. One calculator jumped between all these structures, which is the likely cause of any warning on its trajectory's energy.", "known_errors": ["Against 15 barriers of small molecules on Ru, Rh, Ir and NiAl, derived from measurements (three are those of functionals that match molecular beams, one of them RPBE), the mean absolute error was 0.41 eV (46% of the mean size) in rev-vdW-DF2, 0.50 (55%) in r²SCAN+rVV10, 0.35 (39%) in optB88-vdW and 0.16 (18%) in RPBE. On average rev-vdW-DF2 put the 7 from the gas 0.56 eV (77%) too low, the 5 splittings on the surface 0.29 eV (31%) too low and the 3 recombinations 0.28 eV (22%) too high. In rev-vdW-DF2, 29 differences between them of over 0.2 eV (0.87 on average) were 58% off, and 86% had the right sign. So rev-vdW-DF2 missed our pass mark (0.2 eV and 25%, with differences under 50% off and 85% right in sign). RPBE met it. Trends between faces are barely tested. No measured case had a halogen, a precursor or a large ligand, or was on Mo or a silicide.", "A random 162 steps were searched again on PET-MAD alone, about three times as hard and from another seed. In rev-vdW-DF2 its top was over 0.1 eV lower (about 14% of a typical barrier) in 24, and that much higher in 11. Only 10 of the lower ones were converged saddles that lead to the products, and those were at most 0.5 eV lower.", "As a test of the program alone, VASP made r²SCAN+rVV10 single points on the same structures for 1099 steps of smaller fragments without spin. Its barriers differed from our DFT code's by a mean 0.004 eV (0.6% of their mean size), and by at most 0.03."], "outcome": "The top is a saddle that was converged on DFT's forces, with a negative curvature along its mode. DFT relaxations from its two sides gave the structures before and after it. Those could stop at 0.05 eV/Å, so either may be a shelf and no true minimum.", "top_above_the_reactants_eV": {"rev-vdW-DF2": 0.85, "r²SCAN+rVV10": 1.02, "optB88-vdW": 0.85, "RPBE": 0.88, "range": "0.17 eV, 19% of their mean size (0.17 eV without RPBE)"}, "reaction_energy_eV": {"rev-vdW-DF2": -0.4, "r²SCAN+rVV10": -0.32, "optB88-vdW": -0.47, "RPBE": -0.51, "range": "0.19 eV, 45% of their mean size (0.15 eV without RPBE)", "signs": "agree"}, "rates": {"about": "By transition-state theory, at kT/h over the highest in free energy of the top and the two sides, with no tunnelling, diffusion or count of equivalent paths. Where two fragments meet, a constant is per site, and is to be multiplied by both coverages. The adsorbate's atoms vibrate harmonically on a rigid slab, with imaginary modes and those under 50 cm⁻¹ raised to that, which understates the entropy of what is loosely bound.", "°C": [200, 300, 400], "forward": {"rev-vdW-DF2_zero_point_change_to_the_top_eV": -0.19, "rev-vdW-DF2_prefactor_over_the_top_at_300_°C_per_s": "5.5e+12", "log10_rate_constant_per_s": {"rev-vdW-DF2": [5.6, 6.9, 7.8], "r²SCAN+rVV10": [3.8, 5.4, 6.5], "optB88-vdW": [5.6, 6.9, 7.8], "RPBE": [5.4, 6.7, 7.6], "range": [1.8, 1.5, 1.3], "range_without_RPBE": [1.8, 1.5, 1.3]}}, "backward": {"rev-vdW-DF2_zero_point_change_to_the_top_eV": -0.09, "rev-vdW-DF2_prefactor_over_the_top_at_300_°C_per_s": "1.5e+12", "log10_rate_constant_per_s": {"rev-vdW-DF2": [-0.2, 2.0, 3.5], "r²SCAN+rVV10": [-1.2, 1.2, 2.8], "optB88-vdW": [-0.9, 1.4, 3.0], "RPBE": [-1.7, 0.8, 2.5], "range": [1.5, 1.2, 1.0], "range_without_RPBE": [1.0, 0.8, 0.7]}}}, "in_rev-vdW-DF2": {"apart": {"COH*": "C to 1 Mo and 2 Si", "CO*": "C to 1 Mo", "H*": "H to 1 Si"}, "along_the_path": {"before": {"eV_against_the_top_on_the_structures_mesh": -0.84, "parting_O2–H3_Å": 0.98, "bonded": "C to 1 Mo and 2 Si"}, "top": {"eV_against_the_top_on_the_structures_mesh": 0.0, "parting_O2–H3_Å": 1.36, "bonded": "C to 1 Mo and 2 Si; H to 1 Si"}, "after": {"eV_against_the_top_on_the_structures_mesh": -1.06, "parting_O2–H3_Å": 4.51, "bonded": "C to 2 Si; H to 1 Si"}}, "at_the_top": {"bonds_to_the_slab_Å": {"C1–Si(s)": [1.93, 1.98], "C1–Mo(s)": [2.28], "H3–Si(s)": [1.73]}, "own_bonds_Å": {"C1–O2": 1.29}, "bader_charge_e": -1.49, "bader_charges_e": {"C1": -0.56, "O2": -1.01, "H3": 0.08}, "work_function_eV": {"clean": 4.58, "with_it": 4.95}, "d_band_centre_of_the_bonded_atoms_when_clean_eV": -0.28, "largest_move_of_a_slab_atom_Å": 0.54, "wavenumbers_cm-1": "1457i 182 236 359 396 502 725 1257 1307", "structure_Å": "C1 0.00 0.00 0.72; O2 -0.54 -0.41 1.82; H3 -1.26 -1.53 1.56; Mo(s) 0.00 -1.18 -1.22; Si(s) -0.93 1.29 -0.45; Si(s) 1.83 0.26 0.17; Si(s) -1.74 -2.52 0.22"}}, "run_times": ["a search for a fragment's poses with the learned potential PET-MAD (87 atoms): 354 s on 16 vCPUs (AMD EPYC).", "a search for a step's saddles with the learned potential PET-MAD (87 atoms): 1,443 s on 16 vCPUs (AMD EPYC).", "rev-vdW-DF2 search for a saddle and its ends in our DFT code, with the learned potential PET-MAD choosing the steps (87 atoms): 931 s on 16 vCPUs (AMD EPYC).", "rev-vdW-DF2 relaxation of a slab in our DFT code (84 atoms): 23 s on 16 vCPUs (AMD EPYC).", "rev-vdW-DF2 single point on a slab in our DFT code, with a search for lower electronic states, 3 runs (84 to 87 atoms): 16 to 340 s each on 16 vCPUs (AMD EPYC).", "r²SCAN+rVV10 single point on a slab in our DFT code, with a search for lower electronic states, 2 runs (84 to 87 atoms): 92 to 141 s each on 16 vCPUs (AMD EPYC).", "optB88-vdW single point on a slab in our DFT code, with a search for lower electronic states, 2 runs (84 to 87 atoms): 29 to 51 s each on 16 vCPUs (AMD EPYC).", "RPBE single point on a slab in our DFT code, with a search for lower electronic states, 2 runs (84 to 87 atoms): 41 to 44 s each on 16 vCPUs (AMD EPYC).", "searches for saddles and their ends with a learned potential, and not DFT (87 atoms): 13 s on one shared H100.", "rev-vdW-DF2 force constants of an adsorbate by finite differences in our DFT code (87 atoms): 256 s on 16 vCPUs (AMD EPYC)."]}